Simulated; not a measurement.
{"formula": "LaBiOSe2", "space_group": "P4/nmm", "property": "infrared spectrum", "method": {"name": "r²SCAN+rVV10, from the harmonic vibrations at Γ and the Born charges, with the response to a field in r²SCAN", "program": "dft", "known_error": "In our tests of r²SCAN on 200 measured infrared and Raman lines of 41 crystals, half of the frequencies were within 1.6% and nine in ten within 7%, soft ones worst, but no intensity was compared with a measurement."}, "notes": ["By symmetry, the optical modes are 4A1g + B1g + 5Eg, seen in Raman spectra alone; and 4A2u + 4Eu, seen in infrared spectra alone.", "The remaining notes are on the crystal's structure and ground state.", "The ground state's two gaps alone don't show whether spin–orbit coupling has inverted the bands.", "Without spin–orbit coupling, the gap in r²SCAN+rVV10 of a compound of Pb, Bi or Po can be far wider than the real one, as it is in PbTe and Bi₂Te₃.", "With spin–orbit coupling a gap in r²SCAN+rVV10 is usually too narrow, unless the bands are inverted, so it needn't be nearer the real one than the gap without."], "caution": "Some of these results are doubtful; see the notes after them.", "values": {"infrared_active_lines": 8, "strongest_line_cm-1": null}, "structure": {"origin_choice": 2, "cell": {"a": 4.122, "c": 14.644}, "sites": [["La", "2c", 0.25, 0.25, 0.0829], ["Bi", "2c", 0.25, 0.25, 0.6328], ["O", "2a", 0.75, 0.25, 0], ["Se", "2c", 0.25, 0.25, 0.3978], ["Se", "2c", 0.25, 0.25, 0.8121]], "relaxed_in": "r²SCAN+rVV10", "starting_structure": "a calculated one from the Materials Project"}, "ground_state": {"method": "r²SCAN+rVV10", "program": "dft", "energy_above_hull_meV_per_atom": 0, "magnetic_order": "none"}, "notes_on_the_results": {"notes": ["The response to a field didn't converge with the k-points. The DFT code puts the error of ε∞ at 1.7. So the spectrum's numbers are only as calculated, and the instability is unsure too. None but the number of lines counts as a value.", "Of the other modes, the infrared spectrum allows the one at 103 cm⁻¹, and forbids those at 20, 41, 62, 80, 87, 132, 183, 230, 308 and 418 cm⁻¹.", "The mode at 23i cm⁻¹ would give the strongest line if its frequency were real.", "The Born charges, as means over directions and each element's atoms, are 4.68 for La, 6.20 for Bi, −3.39 for O and −3.74 for Se.", "An imaginary frequency means that in r²SCAN+rVV10 the crystal would distort along that vibration. Moving the atoms along the vibration at 23i cm⁻¹ would lower the space group to Aem2 or Pmn2_1, or further, depending on how its components are combined.", "The highest longitudinal wave lies at 526 cm⁻¹.", "The lines are at their harmonic, transverse frequencies, and a negative one is imaginary. Stability away from Γ wasn't calculated. Only some are described one by one, mostly the strongest. Intensities are areas, averaged over directions and for a mole of the formula as it's written. A relative one has the largest as 100. Brackets give the direction of the field that is absorbed. Only the main shares of the kinetic energy are given. A line with no motion named may still stretch bonds.", "Spin–orbit coupling more than halves the gap in r²SCAN+rVV10, so these values, which leave it out, may be far off."]}, "run_times": {"this_property": ["r²SCAN+rVV10 finite-difference Γ-point phonons with their ground state, 2 runs (10 atoms): 2.0 min (128 k-points) and 6.1 min (392 k-points) on 16 vCPUs (AMD EPYC).", "r²SCAN DFPT permittivity and Born charges with their ground state (10 atoms, 128 k-points, 128-point k-mesh for the field's response in a reduced basis): 2.0 min on 16 vCPUs (Intel Xeon).", "r²SCAN DFPT permittivity and Born charges with their ground state (10 atoms, 392 k-points, 1,344-point k-mesh for the field's response in a reduced basis): 9.4 min on 32 vCPUs (AMD EPYC).", "Together these used 7.7 vCPU-hours."]}}